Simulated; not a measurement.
{"formula": "CoPS3", "space_group": "C2/m", "property": "relaxed structure and ground state", "method": {"name": "rev-vdW-DF2", "program": "VASP 6.6.1", "in_general": "The crystal is relaxed with density functional theory in VASP, a plane-wave PAW code, using rev-vdW-DF2, a nonlocal van der Waals functional, with spin. DFT starts from a learned potential's guess (PET-MAD or PET-OMat) where that lies near the starting structure, and from the starting structure too where the guess goes far. A few collinear magnetic orders are tried wherever a moment survives, and the relaxation keeps the starting symmetry unless such an order lowers it. All this is at 0 K, for perfectly ordered crystals, without zero-point energy, spin–orbit coupling or a Hubbard U. VASP gives the energies, forces and stresses, and our own optimiser moves the atoms and the cell, with the stress corrected for the finite cutoff."}, "values": {"volume_Å3_per_atom": 17.44, "density_g_per_cm3": 3.54, "formation_energy_eV_per_atom": -0.288, "band_gap_eV": 0.0, "magnetic_order": "none"}, "structure": {"cell": {"a": 5.806, "b": 10.034, "c": 6.284, "beta": 107.62}, "sites": [["Co", "4g", 0, 0.1672, 0], ["P", "4i", 0.4379, 0, 0.8129], ["S", "4i", 0.2074, 0, 0.2272], ["S", "8j", 0.2413, 0.1832, 0.773]], "relaxed_in": "rev-vdW-DF2", "starting_structure": "a calculated one from the Materials Project", "before_relaxation": {"space_group": "C2/m", "cell": {"a": 5.77, "b": 9.993, "c": 6.86, "beta": 106.34}, "sites": [["Co", "4g", 0, 0.1667, 0], ["P", "4i", 0.4443, 0, 0.8357], ["S", "4i", 0.2189, 0, 0.2182], ["S", "8j", 0.25, 0.1773, 0.7826]]}}, "notes_on_the_results": {"notes": ["Relaxed CoPS₃: space group C2/m, 10 atoms in the primitive cell, 17.44 Å³ per atom, 3.54 g/cm³", "Neighbours: Co has 6 S at 2.29 Å [CoS₆ octahedron, angles 86 to 98°]. P has 3 S (2 at 2.14 and 1 at 2.15 Å) and 1 P at 2.24 Å. S1 has 1 P at 2.15 Å and 2 Co at 2.29 Å. S2 has 1 P at 2.14 Å and 2 Co at 2.29 Å. The shortest Co–Co distance is 3.35 Å.", "The strongest bonds, judged by their lengths, form layers, and the shortest contact between those is P–S at 3.51 Å.", "Formation energy: −0.288 eV per atom, from ferromagnetic hcp Co (space group P6_3/mmc), black P (space group Cmce; measured enthalpies usually start from red P or else from white P, which lies higher) and orthorhombic S₈ (space group Fddd).", "Magnetism: no moments.", "This is the lowest state found from 18 collinear starts. On the structure to which parallel spins first relaxed, rougher runs with fewer k-points give the states these energies in meV per Co, by the share of Co–Co pairs that are opposed: 2/3 at 3.32 Å, 1/4 at 6.33 Å and all at 7.15 Å (0.7 μB on Co), −25; 2/3 at 3.32 Å, 3/4 at 6.33 Å and none at 7.15 Å (0.7 μB on Co), −21; 2/3 at 3.32 Å, half at 6.33 Å and all at 7.15 Å (0.7 μB on Co), −20; 2/3 at 3.32 Å, half at 6.33 Å and none at 7.15 Å (0.7 μB on Co), −17.0; parallel (0.7 μB on Co), 0; all at 3.32 Å, half at 6.33 Å and half at 7.15 Å (0.2 μB on Co), +2.0. With each relaxed and with the full k-points, this state lies 0.4 meV per Co below the state without moments. The list leaves out further states, from −0.7 up.", "Band gap (rev-vdW-DF2): none, so it is a metal. The density of states at the Fermi level, averaged over about 0.1 eV, is 0.30 per eV per atom."]}, "run_times": {"this_calculation": ["The learned potential PET-OMat, first guess at the structure, which DFT may not use (10 atoms): 9 s on 4 vCPUs (AMD EPYC).", "VASP, rev-vdW-DF2 single point, 12 runs (10 atoms, light settings): from 34 s (24 k-points, spin-polarised) to 4.6 min (180 k-points, spin-polarised) on 16 vCPUs, summing to 32 min.", "VASP, rev-vdW-DF2 single point, 15 runs (20 atoms, spin-polarised): from 3.6 min (80 k-points, light settings) to 44 min (160 k-points) on 32 vCPUs, summing to 2.1 h.", "The learned potential PET-OMat, finite-difference Hessian to precondition DFT's relaxation, 16 runs: from 8 s (10 atoms) to 15 s (20 atoms) on 4 vCPUs, summing to 2.8 min.", "VASP, rev-vdW-DF2 relaxation, 10 runs (10 atoms): from 7.2 min (294 k-points, 3 steps) to 70 min (294 k-points, spin-polarised, 9 steps) on 16 vCPUs, summing to 5.9 h.", "VASP, rev-vdW-DF2 relaxation, 10 runs (20 atoms, spin-polarised): from 14 min (64 k-points, 5 steps) to 2.2 h (72 k-points, 10 steps) on 32 vCPUs, summing to 12 h.", "VASP, rev-vdW-DF2 single point with band energies (10 atoms, 256 k-points, bands at 215 k-points): 3.4 min on 16 vCPUs (Intel Xeon).", "Together these used 550 vCPU-hours."]}}